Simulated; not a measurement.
{"formula": "Sm(HSeO3)(SeO3)·2H2O", "space_group": "P2_12_12_1", "property": "band gap", "method": {"name": "HSE06, without phonons or spin–orbit coupling", "program": "our DFT code", "known_error": "In our tests on crystals other than halides to which it gave 4 to 6 eV, HSE06 missed 14 measured band gaps by 0.4 eV on average, nearly always too narrow, and 28 edges of absorption by as much, either way."}, "notes": ["HSE06's band edges were sought on its k-mesh, at points where the ground state's bands lie at or near their edges, and where its own levels pointed to a narrower gap. So a place that symmetry doesn't fix is usually taken from those bands, and is only rough.", "Real 4f levels can lie within the gap, and absorb light below it.", "Coordinates of k are in the reciprocal axes of the conventional cell.", "The remaining notes are on the crystal's structure and ground state.", "Sm is calculated as trivalent, with its 4f electrons held in the core, so their moment and levels are left out. Its PAW file is pslibrary's, regenerated with an added f projector that was set by agreement with VASP.", "Sm's empty 4f level may really lie below the conduction band, and narrow the gap."], "caution": "The crystal's structure or ground state is in some doubt; see the notes after the results.", "values": {"band_gap_eV": 6.0, "gap_type": "indirect", "valence_top_at": "Γ", "conduction_bottom_at": "zone-boundary point k = (0, 0.5, 0.5)", "least_direct_gap_eV": 6.04, "least_direct_gap_at": "near k = (0, 0.39, 0.08)"}, "structure": {"cell": {"a": 6.717, "b": 6.994, "c": 16.064}, "sites": [["Sm", "4a", 0.124, 0.1638, 0.2184], ["H", "4a", -0.0469, 0.7153, 0.6111], ["H", "4a", -0.0116, 0.9023, 0.9508], ["H", "4a", 0.0507, 0.473, 0.0869], ["H", "4a", 0.1106, 0.2857, 0.0357], ["H", "4a", 0.2159, 0.0782, 0.9136], ["Se", "4a", 0.1362, 0.368, 0.4237], ["Se", "4a", 0.1562, 0.3262, 0.7254], ["O", "4a", 0.0282, 0.8416, 0.7034], ["O", "4a", 0.077, 0.9704, 0.1052], ["O", "4a", 0.057, 0.2825, 0.5225], ["O", "4a", 0.1321, 0.1568, 0.3718], ["O", "4a", 0.0973, 0.1396, 0.9358], ["O", "4a", 0.1286, 0.355, 0.0882], ["O", "4a", 0.1923, 0.8434, 0.2687], ["O", "4a", 0.1918, 0.4883, 0.254]], "relaxed_in": "r²SCAN+rVV10", "starting_structure": "a calculated one from the Materials Project"}, "ground_state": {"method": "r²SCAN+rVV10", "program": "our DFT code", "energy_above_hull_meV_per_atom": 6, "band_gap_eV": 4.92, "magnetic_order_without_4f_moments": "none"}, "notes_on_the_results": {"notes": ["The remaining notes are on the crystal's structure and ground state.", "The crystal's relaxation moved far from the starting structure.", "Started from a learned potential's guess instead, DFT relaxes the crystal into another form, with space group P2_12_12_1 and 11.63 Å³ per atom, which is 16 meV per atom lower, and which the energy above the hull doesn't count."]}, "run_times": {"this_property": ["Our DFT code, HSE06 single point with band energies (64 atoms, 8 k-points, bands at 5 k-points): 6.1 min on 32 vCPUs (AMD EPYC)."]}}